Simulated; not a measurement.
{"series": "Capture at the levels of Ga_P in zinc-blende InP", "what_changes": "the charge", "about": "These values are gathered from the members' own records, and the series may have further members that aren't given here. A pair of members is compared in the methods that have both. The methods disagree on it if two put it in opposite orders, each by more than any stated margin, and it's otherwise too close to tell if one is within that margin. Signs are counted likewise. A percentage is null where the mean size is within the margin. Agreement between methods doesn't show that they're right.", "quantities": [{"quantity": "the level above the valence band, in eV", "methods_and_checks": ["DFT, in supercells of 120 to 224 sites, with the screened hybrid HSE06, r²SCAN with 1/ε∞ of exact exchange (DD-r²SCAN), the middle-range hybrid HISS and plain r²SCAN. Each has its own band edges and its own curves, along the line between the two charges' minima. A small v is a vacancy. HSE06's levels passed their lab check, missing 55 measured ones, mostly in Si, Ge and GaN, by 0.13 eV on average (10% of the gap), while HISS's and r²SCAN's failed it. HSE06's differences within a host missed by 0.14 eV, nearly their own mean size, its only three in oxides were about 0.4 eV too shallow, and no gate oxide or silicon nitride was checked."], "members": [{"member": "(+4/+3)", "note": "+3 is never the stable charge. Its own record has further notes. In Ga_P(+4), Ga has left its site. In Ga_P(+3), Ga has left its site.", "DD-r²SCAN": 0.33, "r²SCAN": 0.06}, {"member": "(+2/+1)", "note": "+2 is never the stable charge. Its own record has further notes. It's outside the gap in DD-r²SCAN and r²SCAN. The search for starts, in HSE06 or r²SCAN, met a state well under its own lowest Ga_P(+2), at this charge or another, in which the host had rearranged further or another defect had formed. That state wasn't taken as a start.", "HSE06": 0.05, "DD-r²SCAN": 0.0, "HISS": 0.16}, {"member": "(+1/0)", "note": "Its own record has further notes."}, {"member": "(0/-1)", "note": "Its own record has further notes.", "HSE06": 0.8, "DD-r²SCAN": 0.81, "HISS": 0.95, "r²SCAN": 0.57}, {"member": "(-1/-2)", "HSE06": 1.09, "DD-r²SCAN": 1.12, "HISS": 1.27, "r²SCAN": 0.87}]}, {"quantity": "the mean of the two charges' relaxation energies, in eV", "methods_and_checks": ["DFT, in supercells of 120 to 224 sites, with the screened hybrid HSE06, r²SCAN with 1/ε∞ of exact exchange (DD-r²SCAN), the middle-range hybrid HISS and plain r²SCAN. Each has its own band edges and its own curves, along the line between the two charges' minima. A small v is a vacancy. These missed their lab check: 20 in HSE06, mostly in GaN, were too large by 0.17 eV on average (53% of their mean), as an offset and not a factor, though changes within a host were good to 28%."], "members": [{"member": "(+4/+3)", "note": "+3 is never the stable charge. Its own record has further notes. In Ga_P(+4), Ga has left its site. In Ga_P(+3), Ga has left its site."}, {"member": "(+2/+1)", "note": "+2 is never the stable charge. Its own record has further notes. HSE06's, DD-r²SCAN's and HISS's rest on an extended curve.", "DD-r²SCAN": 0.4, "HISS": 0.59}, {"member": "(+1/0)", "note": "Its own record has further notes.", "DD-r²SCAN": 0.27, "HISS": 0.32, "r²SCAN": 0.24}, {"member": "(0/-1)", "note": "Its own record has further notes.", "HISS": 0.3, "r²SCAN": 0.21}, {"member": "(-1/-2)", "HISS": 0.3, "r²SCAN": 0.21}]}, {"quantity": "the classical barrier to capturing an electron, in eV, where the level is in the gap and the curves give one under 2.5", "methods_and_checks": ["DFT, in supercells of 120 to 224 sites, with the screened hybrid HSE06, r²SCAN with 1/ε∞ of exact exchange (DD-r²SCAN), the middle-range hybrid HISS and plain r²SCAN. Each has its own band edges and its own curves, along the line between the two charges' minima. A small v is a vacancy. These missed their lab check: half of 16 in HSE06 were 0.12 to 2.3 eV where the measured activation energy is under 0.09, so a high one doesn't show that the real capture is slow."], "members": [{"member": "(+4/+3)", "note": "+3 is never the stable charge. Its own record has further notes. In Ga_P(+4), Ga has left its site. In Ga_P(+3), Ga has left its site. HSE06's is not found, as the level stops moving."}, {"member": "(+2/+1)", "note": "+2 is never the stable charge. Its own record has further notes. HSE06's rests on an extended curve."}, {"member": "(+1/0)", "note": "Its own record has further notes. HSE06's, DD-r²SCAN's, HISS's and r²SCAN's rest on an extended curve."}, {"member": "(0/-1)", "note": "Its own record has further notes. HSE06's, DD-r²SCAN's, HISS's and r²SCAN's rest on an extended curve.", "HSE06": 0.06, "r²SCAN": 0.07}, {"member": "(-1/-2)", "HSE06": 0.0, "DD-r²SCAN": 0.01, "HISS": 0.01, "r²SCAN": 0.0}]}, {"quantity": "the classical barrier to capturing a hole, in eV, where the level is in the gap and the curves give one under 2.5", "methods_and_checks": ["DFT, in supercells of 120 to 224 sites, with the screened hybrid HSE06, r²SCAN with 1/ε∞ of exact exchange (DD-r²SCAN), the middle-range hybrid HISS and plain r²SCAN. Each has its own band edges and its own curves, along the line between the two charges' minima. A small v is a vacancy. These missed their lab check: half of 16 in HSE06 were 0.12 to 2.3 eV where the measured activation energy is under 0.09, so a high one doesn't show that the real capture is slow."], "members": [{"member": "(+4/+3)", "note": "+3 is never the stable charge. Its own record has further notes. In Ga_P(+4), Ga has left its site. In Ga_P(+3), Ga has left its site.", "HSE06": 0.0, "DD-r²SCAN": 0.0, "HISS": 0.01, "r²SCAN": 0.04}, {"member": "(+2/+1)", "note": "+2 is never the stable charge. Its own record has further notes.", "HSE06": 0.08, "HISS": 0.06}, {"member": "(+1/0)", "note": "Its own record has further notes.", "HSE06": 0.05, "DD-r²SCAN": 0.06, "HISS": 0.13, "r²SCAN": 0.0}, {"member": "(0/-1)", "note": "Its own record has further notes. HSE06's, DD-r²SCAN's, HISS's and r²SCAN's rest on an extended curve."}, {"member": "(-1/-2)", "note": "HSE06's, DD-r²SCAN's, HISS's and r²SCAN's rest on an extended curve."}]}]}